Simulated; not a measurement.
{"formula": "ZrIrPdGa", "space_group": "F-43m", "property": "plasma frequency and Fermi velocity", "method": {"name": "r²SCAN", "program": "The DFT code and BoltzTraP2 26.3.1", "known_error": "In our tests on 28 metals, its plasma frequencies missed the measured ones by 13% in the median and were mostly too high, most of all in the magnets Fe and FeSn, at 1.7 and 2.6 times the measured."}, "notes": ["BoltzTraP2 interpolated the bands from 120 irreducible k-points. The sums over the Fermi surface are at 300 K, without spin–orbit coupling. The plasma frequency is Drude's, unscreened. All electrons are taken to have one mean free path λ, which isn't calculated. Correlations that make electrons heavier are left out."], "values": {"plasma_frequency_eV": 4.67, "rms_fermi_velocity_1e5_m_per_s": 5.23, "resistivity_times_mean_free_path_1e-16_ohm_m2": 12.3}, "structure": {"cell": {"a": 6.375}, "sites": [["Zr", "4a", 0, 0, 0], ["Ir", "4c", 0.25, 0.25, 0.25], ["Pd", "4d", 0.75, 0.75, 0.75], ["Ga", "4b", 0.5, 0.5, 0.5]], "relaxed_in": "r²SCAN", "starting_structure": "a calculated one from the Alexandria database"}, "ground_state": {"method": "r²SCAN", "program": "dft", "energy_above_hull_meV_per_atom": 96, "magnetic_order": "none"}, "notes_on_the_results": {"notes": ["On their own k-mesh, these sums have 0.49 states per eV and atom at the Fermi level."]}, "run_times": {"this_property": ["r²SCAN single point with band energies, 3 runs (4 atoms, 9×9×9 k-mesh): from 9 s (bands at 47 k-points) to 27 s (bands at 320 k-points) on 4 vCPUs (Intel Xeon), summing to 49 s.", "BoltzTraP2, band interpolation and Boltzmann transport, 2 runs (4 atoms, 3 bands): 5 s (120 irreducible k-points) and 7 s (47 irreducible k-points) on 4 vCPUs (AMD EPYC).", "Together these used 4.1 vCPU-minutes."]}}